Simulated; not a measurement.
{"formula": "Mg14MnBi", "space_group": "P-6m2", "property": "magnetic ground state among collinear orders", "method": {"name": "r²SCAN", "program": "dft", "known_error": "On metals of V to Ni other than oxides and halides in our tests, it told rightly whether a magnet has a net moment or is an antiferromagnet in 82 of 96, made strong magnets' net moments 14% too large on average, and gave moments to 13 of 22 that have no magnetic order. Its competing phases and elements may have used any of our builds. Put on one zero, their energies agreed within 0.13 meV per atom in nine of ten, but about one magnetic run in fifty ended in another state."}, "notes": ["The moments are spins alone, and a site's is that within a sphere whose radius is about 0.4 of its atom's shortest bond.", "A label such as Mg2 counts that element's sites, in the structure's order.", "The values with spin–orbit coupling rest on a further run, with no atom moved and the spins started along c. All the others leave it out.", "Plain r²SCAN's moments in the antiferromagnetic metals that we tested were about right where the measured ones are large, but 1 to 2 μB too high where those are about 2 μB or less. Plain r²SCAN also gives moments, small or large, to many metals that have no magnetic order."], "caution": "Some of these results are doubtful; see the notes after them.", "values": {"magnetic_order": "antiferromagnetic", "kind_of_order_is_decided_in_this_method": true, "net_moment_μB_per_formula_unit": 0.0, "site_moments_μB": {"Mg2": [0.05, -0.05], "Mg4": [0.03, -0.03], "Mn": [4.27, -4.27]}, "with_spin_orbit": {"sizes_of_spin_moments_μB": {"Mn": 4.23}}, "without_it_on_the_same_k_points": {"sizes_of_spin_moments_μB": {"Mn": 4.23}}, "list_of_orders": [{"order": "the ground state's order (spins opposed in none of the Mn–Mn pairs at 6.34 Å and all at 10.29 Å)", "energy_meV_per_magnetic_atom": -37}, {"order": "spins opposed in 2/3 of the Mn–Mn pairs at 6.34 Å and all at 10.29 Å", "energy_meV_per_magnetic_atom": -28}, {"order": "spins opposed in 2/3 of the Mn–Mn pairs at 6.34 Å and none at 10.29 Å", "energy_meV_per_magnetic_atom": -3.3}, {"order": "parallel spins", "energy_meV_per_magnetic_atom": 0}]}, "structure": {"cell": {"a": 6.343, "c": 10.293}, "sites": [["Mg", "2g", 0, 0, 0.2491], ["Mg", "3j", 0.8336, 0.1664, 0], ["Mg", "3k", 0.8335, 0.1665, 0.5], ["Mg", "6n", 0.4995, 0.5005, 0.2406], ["Mn", "1c", "1/3", "2/3", 0], ["Bi", "1d", "1/3", "2/3", 0.5]], "relaxed_in": "r²SCAN", "starting_structure": "a calculated one from the Alexandria database"}, "ground_state": {"method": "r²SCAN", "program": "dft", "energy_above_hull_meV_per_atom": 57}, "notes_on_the_results": {"notes": ["By their coarse meshes of k-points, the list's energies can be several meV off.", "Spins are parallel out to 6.34 Å, and opposed in all of the Mn–Mn pairs at 10.29 Å and in none at 10.99 Å. The spins form alternating (001) layers, 10.3 Å apart. With its spins parallel, the net moment is 4.06 μB per formula unit, which counts the spin outside the spheres too.", "This is the lowest state found from four collinear starts. The list's distances and energies, per Mn, are from rougher runs with fewer k-points, on the structure relaxed from parallel spins. With the full k-points, and relaxed only where that promised a gain, this state lies 21 meV per Mn below parallel spins. Relaxing this order promised next to no gain, so its structure is the one to which the parallel start relaxed."]}}